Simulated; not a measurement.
{"material": "amorphous Ge₁₄Sb₁₄As₈Te₆₄", "nominal_atomic_percent": {"As": 8.0, "Ge": 14.0, "Sb": 14.0, "Te": 64.0}, "how_its_cells_were_made": "A learned potential (a NEP) cooled 6 melts of about 100 atoms (starting temperature 1200 K) at 0.7 K/ps, under 0.3 GPa, and another, PET-MAD, annealed them. VASP, in r²SCAN+rVV10 without spin, then relaxed each glass's atoms and volume at 0 K. The melts were cooled under a load, which was chosen to bring six trial glasses near their measured densities. So fast a quench leaves more disorder than a real glass has, and the composition may really crystallise or unmix.", "cell": "Number 2 of 6. One cell's values scatter about the glass's.", "atoms_in_the_cell": {"As": 8, "Ge": 14, "Sb": 14, "Te": 64}, "structure": {"method": "A learned potential's quench, last relaxed in r²SCAN+rVV10 by our DFT code.", "cubic_cell_side_angstrom": 15.058, "positions_angstrom": {"As": [[9.3, 4.61, 10.42], [14.36, 6.99, 6.29], [1.87, 12.68, 7.27], [3.57, 13.85, 5.82], [2.18, 0.73, 5.12], [7.7, 4.92, 13.83], [1.61, 4.19, 4.74], [7.62, 6.69, 0.56]], "Ge": [[1.35, 13.58, 11.49], [2.2, 10.26, 5.8], [13.71, 10.32, 12.43], [14.07, 7.24, 3.83], [5.72, 12.55, 11.58], [8.75, 0.1, 6.02], [1.62, 6.35, 5.89], [7.6, 14.66, 2.97], [3.74, 11.87, 8.66], [14.48, 2.38, 3.79], [2.46, 2.21, 13.11], [2.22, 8.73, 9.15], [10.19, 13.45, 14.04], [13.0, 3.78, 13.91]], "Sb": [[9.4, 9.36, 7.48], [6.14, 2.87, 1.97], [1.37, 12.91, 2.35], [6.12, 1.08, 13.75], [5.29, 4.83, 11.03], [4.19, 0.98, 9.93], [10.78, 3.09, 2.65], [9.87, 11.49, 11.03], [10.34, 11.71, 3.59], [2.05, 8.38, 13.03], [14.37, 1.8, 10.24], [12.14, 13.45, 7.95], [11.65, 2.67, 7.32], [7.09, 8.81, 12.85]], "Te": [[5.76, 13.48, 8.85], [13.35, 12.56, 0.49], [0.34, 11.22, 14.24], [14.95, 8.39, 11.15], [11.3, 5.6, 8.87], [11.88, 8.64, 13.3], [9.55, 10.0, 14.02], [11.31, 0.82, 13.57], [7.57, 6.55, 10.2], [1.68, 5.71, 13.76], [9.71, 14.67, 1.42], [12.91, 1.4, 1.86], [12.97, 12.49, 11.15], [7.98, 5.51, 2.94], [14.43, 3.02, 7.6], [6.05, 11.02, 14.35], [4.34, 9.61, 7.47], [5.38, 4.63, 8.04], [0.36, 5.27, 2.58], [11.5, 10.34, 5.8], [8.23, 0.95, 8.48], [10.12, 5.44, 12.91], [8.38, 2.65, 15.06], [5.84, 6.69, 4.23], [3.36, 14.76, 13.03], [8.11, 3.59, 7.65], [2.63, 8.14, 4.22], [1.61, 14.75, 8.98], [7.27, 9.13, 4.86], [5.44, 0.04, 1.56], [4.58, 9.45, 1.1], [2.78, 11.35, 11.07], [14.71, 0.12, 5.68], [4.17, 3.95, 4.22], [11.22, 5.66, 1.22], [15.01, 9.34, 7.22], [11.48, 7.47, 3.31], [15.02, 9.49, 2.87], [5.0, 6.82, 0.31], [4.2, 2.23, 7.32], [9.44, 12.79, 8.47], [7.11, 10.42, 10.5], [10.98, 9.13, 9.84], [1.74, 0.65, 2.55], [7.76, 12.88, 5.04], [4.26, 3.42, 14.65], [11.78, 0.61, 9.73], [13.45, 4.25, 11.28], [14.71, 12.58, 4.55], [6.74, 2.35, 11.15], [12.35, 4.05, 4.81], [13.91, 14.94, 12.94], [8.48, 9.86, 2.46], [4.18, 7.96, 11.24], [12.41, 10.18, 1.76], [3.78, 12.28, 3.72], [7.71, 1.91, 4.39], [2.43, 3.24, 10.67], [0.19, 2.11, 14.51], [9.88, 6.67, 6.71], [7.96, 14.11, 12.47], [11.42, 0.04, 5.63], [14.16, 6.15, 14.69], [2.43, 6.14, 8.32]]}}, "density": {"method": "The volume that VASP's r²SCAN+rVV10 gave after the learned potential's quench.", "known_error": "It was about 4% under the measured density in 32 chalcogenide glasses and films.", "g_per_cm3": 5.59}, "thermal_conductivity": {"method": "Calculated by the harmonic theory of Allen and Feldman, in r²SCAN+rVV10 without spin, by our plane-wave PAW DFT code. That relaxed the cell's atoms again at its volume, to 0.003 eV/Å, and found its force constants by perturbation theory, at 300 eV and Γ. They were interpolated to 4×4×4 wavevectors, with the long-ranged forces of the Born charges. A mode's diffusivity sums its couplings to the others by the heat flux, and we gave that sum's delta function a Gaussian's standard deviation of 0.28 meV, which is four spacings of the lower half of the modes. The modes have Bose–Einstein statistics, and the structure is frozen at every temperature. Anharmonicity, the long free paths of sound waves, any electrons' heat and a film's interfaces are left out.", "known_error": "It usually reads low, and it failed its check on changes. For about 35 chalcogenide glasses and films at room temperature, it gave a median of about 0.75 of the measured value, and 0.6 to 1.15 for eight in ten. Most bulk selenides read about 0.7, as did Ge₂Sb₂Te₅, the best-measured film, while one laboratory's films and two Te-rich glasses mostly read high. It followed the changes among bulk Ge–Ga–Se glasses, but among like tellurides it did worse than assuming none. Other temperatures are unchecked, and many such glasses soften or crystallise below 600 K.", "at_300_k_w_per_m_k": 0.143, "along_x_y_and_z_at_300_k_w_per_m_k": [0.14, 0.136, 0.153], "by_temperature_w_per_m_k": {"100 K": 0.134, "150 K": 0.139, "200 K": 0.141, "250 K": 0.142, "300 K": 0.143, "400 K": 0.143, "500 K": 0.144, "600 K": 0.144}}, "dielectric_response": {"method": "Perturbation theory in r²SCAN+rVV10 by our DFT code, on one shifted k-point, with the ions' part from the harmonic modes at Γ. One soft mode can dominate that part in a cell.", "known_error": "These weren't checked against measurements, and defect levels in a quenched cell's gap can inflate them. In 99 chalcogenide cells the electronic constant was a median 6% above that of a method in VASP, and the static one 9%. In this cell, the program warned that the k-points may be too few for this response.", "electronic_dielectric_constant": 22.8, "static_dielectric_constant": 51.2, "mean_born_charges_e": {"As": 0.63, "Ge": 2.34, "Sb": 3.27, "Te": -1.3}}, "run_times": ["r²SCAN+rVV10 relaxation, perturbation theory with a field and Allen–Feldman sums in our DFT code (100 atoms): 3,119 s on 16 vCPUs (AMD EPYC)."]}